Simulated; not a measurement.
{"formula": "BaSr3Ca2Mo2O12", "space_group": "R3m", "property": "piezoelectric response", "method": {"name": "r²SCAN, from the Berry phases and stresses of strained cells, the Born charges and the vibrations at Γ, at 0 K", "program": "dft", "known_error": "In our tests of r²SCAN on three crystals like wurtzite, d₃₃ was 2 to 20% from the measured one, and a soft crystal's coefficients, or those whose electrons' and atoms' parts largely cancel, can be much further off."}, "notes": ["The remaining notes are on the crystal's structure and ground state.", "The gap in r²SCAN is typically 20 to 30% too narrow, by our tests."], "structure": {"cell": {"a": 5.842, "c": 28.94}, "sites": [["Ba", "3a", 0, 0, -0.0011], ["Sr", "3a", 0, 0, 0.2416], ["Sr", "3a", 0, 0, 0.4948], ["Sr", "3a", 0, 0, 0.7472], ["Ca", "3a", 0, 0, 0.1242], ["Ca", "3a", 0, 0, 0.6242], ["Mo", "3a", 0, 0, 0.3753], ["Mo", "3a", 0, 0, 0.8747], ["O", "9b", 0.1568, 0.8432, 0.3394], ["O", "9b", 0.1559, 0.8441, 0.8376], ["O", "9b", 0.1798, 0.8202, 0.58], ["O", "9b", 0.1822, 0.8178, 0.0823]], "relaxed_in": "r²SCAN", "starting_structure": "a calculated one from the Materials Project"}, "values": {"largest_longitudinal_e_C_per_m2": null, "largest_longitudinal_d_pC_per_N": null, "largest_shear_d_pC_per_N": null, "size_of_hydrostatic_d_pC_per_N": null, "largest_longitudinal_g_mV_m_per_N": null, "largest_thickness_coupling_k2_percent": null, "largest_shear_thickness_coupling_k2_percent": null, "largest_clamped_film_e31f_C_per_m2": null, "largest_harvesting_figure_GPa": null, "e_C_per_m2": null, "d_pC_per_N": null}, "ground_state": {"method": "r²SCAN", "program": "dft", "energy_above_hull_meV_per_atom": 52, "magnetic_order": "none"}, "notes_on_the_results": {"notes": ["No reliable coefficients were found. A vibration at Γ is imaginary, at 169i cm⁻¹, so in r²SCAN the crystal would distort, unless zero-point motion or heat holds it. The response to a strain is given only at a minimum. That vibration's kinetic energy is 100% O. Moving the atoms along the vibration at 169i cm⁻¹ would lower the space group to R3."]}, "run_times": {"this_property": ["r²SCAN DFPT Γ-point phonons, permittivity and Born charges with their ground state (20 atoms, 64 k-points, further k-points of its own for the field's response): 7.0 min on 4 vCPUs (Intel Xeon Platinum 8488C)."]}}